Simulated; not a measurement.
{"formula": "CuGaSe2", "space_group": "I-42d", "property": "the elastic constants, and the bulk, shear and Young's moduli", "method": {"name": "small strains, starting from the crystal as relaxed in SCAN", "program": "VASP 6.6.1", "run_in": "SCAN", "as_run": ["VASP strained the relaxed crystal, in SCAN."], "in_general": "The cell is strained slightly along each independent direction, its atoms are relaxed, and the elastic constants are read from the stresses, in the ground state's own method and magnetic order. The moduli are Hill's means for a dense polycrystal at 0 K. They say how a perfect crystal gives at first, and nothing of when it yields or breaks. Our DFT code, VASP or ABINIT gives the forces and stresses, and our own scripts fit the constants to them. Outside our DFT code they also relax the atoms, and they correct VASP's stress for its cutoff."}, "notes": ["VASP strained the relaxed crystal, in SCAN."], "values": {"bulk_modulus_in_GPa": 69, "shear_modulus_in_GPa": 32, "Young's_modulus_in_GPa": 84}, "structure": {"cell": {"a": 5.593, "c": 11.096}, "sites": [["Cu", "4a", 0, 0, 0], ["Ga", "4b", 0, 0, 0.5], ["Se", "8d", 0.2447, 0.25, 0.125]], "relaxed_in": "SCAN", "starting_structure": "a measured one from the Crystallography Open Database"}, "notes_on_the_results": {"notes": ["Elastic constants in GPa (atoms relaxed under strains of about 1%, x along a and y in the plane of a and b): C₁₁ = 95.6, C₁₂ = 55.5, C₁₃ = 56.0, C₃₃ = 96.1, C₄₄ = 43.9, C₆₆ = 45.8.", "A polycrystal, by Hill's mean: bulk modulus 69.1 GPa, shear modulus 32.3 GPa, Young's modulus 83.8 GPa, Poisson's ratio 0.30."]}, "run_times": {"this_calculation": ["The learned potential PET-OMat, finite-difference Hessian to precondition DFT's relaxation, 4 runs (8 atoms): 11 s each on 4 vCPUs (AMD EPYC), summing to 44 s.", "VASP, SCAN relaxation in a fixed cell for the elastic constants, 4 runs (8 atoms, 12×12×12 k-mesh): from 60 min (4 steps) to 4.6 h (7 steps) on 32 vCPUs, summing to 7.6 h.", "Together these used 244 vCPU-hours."]}}